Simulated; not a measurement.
{"formula": "SrGdAgTe3", "space_group": "Cmcm", "property": "relaxed structure and formation energy", "method": {"name": "r²SCAN+rVV10", "program": "dft"}, "notes": ["A learned potential took the relaxation's first steps, and DFT finished it. No distortion of lower symmetry was looked for, except any that an order of spins or orbitals brings, so the crystal may be unstable against one.", "The values with spin–orbit coupling rest on a further run, with no atom moved and the spins started along c. All the others leave it out.", "The hull is built from a list of measured and predicted phases of these elements, in the same method. Most of those were relaxed by a learned potential and then loosely by DFT, which in a few left the potential's cell as it was.", "In our tests the cohesive energies of 22 transition metals missed by 0.4 eV per atom on average, and a compound carries its elements' errors in proportion.", "A label such as Te1 counts that element's sites, in the structure's order.", "Its gap is called direct or indirect in the zone of the magnetic cell, which is twice as large as the crystal's primitive cell and folds its bands.", "Without spin–orbit coupling, a narrow gap in r²SCAN+rVV10 of a compound of Sb, Te, Hg or Tl can be too wide as well as too narrow.", "With spin–orbit coupling a gap in r²SCAN+rVV10 is usually too narrow, so it needn't be nearer the real one than the gap without.", "r²SCAN+rVV10 can choose the wrong magnetic order, or give one to a crystal that really has none."], "caution": "Some of these results are doubtful; see the notes after them.", "values": {"formation_energy_eV_per_atom": -1.41, "energy_above_hull_meV_per_atom": 0, "cohesive_energy_eV_per_atom": 4.23, "band_gap_eV": 1.15, "gap_is_direct": false, "least_direct_gap_eV": 1.38, "density_g_per_cm3": 6.59, "volume_Å3_per_atom": 30.88, "magnetic_order": "antiferromagnetic", "kind_of_order_is_decided_in_this_method": false, "net_moment_μB_per_formula_unit": 0.0, "formation_energy_with_spin_orbit_eV_per_atom": -1.402, "band_gap_with_spin_orbit_eV": 0.92, "dimensions_of_bonding": 3, "is_polar": false, "nearest_neighbours_Å": {"Ag–Te": 2.78, "Gd–Te": 3.12, "Sr–Te": 3.33}, "neighbours": {"Ag": "4 Te (2 at 2.78 and 2 at 2.80 Å) and 4 Gd at 3.63 Å [AgTe₄ tetrahedron, angles 104 to 112°]", "Sr": "8 Te (2 at 3.33, 4 at 3.43 and 2 at 3.90 Å) and 2 Ag at 3.83 Å", "Gd": "6 Te (4 at 3.12 and 2 at 3.14 Å) and 4 Ag at 3.63 Å [GdTe₆ octahedron, angles 85 to 95°]", "Te1": "2 Ag at 2.80 Å (104° apart), 2 Gd at 3.14 Å and 2 Sr at 3.33 Å", "Te2": "1 Ag at 2.78 Å, 2 Gd at 3.12 Å and 3 Sr (2 at 3.43 and 1 at 3.90 Å)"}, "lowest_mixture_of_other_formulas": [{"formula": "Gd2Te3", "space_group": "Pnma", "share_of_atoms": 0.417, "formation_energy_eV_per_atom": -1.648, "structure_is_from": "the Materials Project"}, {"formula": "SrTe", "space_group": "Fm-3m", "share_of_atoms": 0.333, "formation_energy_eV_per_atom": -2.04, "structure_is_from": "the Materials Project"}, {"formula": "Ag2Te", "space_group": "P2_1/c", "share_of_atoms": 0.25, "formation_energy_eV_per_atom": -0.081, "structure_is_from": "the Materials Project"}], "energy_above_that_mixture_meV_per_atom": -23}, "structure": {"cell": {"a": 4.423, "b": 14.693, "c": 11.404}, "sites": [["Ag", "4c", 0, 0.4725, 0.25], ["Sr", "4c", 0, 0.7595, 0.25], ["Gd", "4a", 0, 0, 0], ["Te", "4c", 0, 0.0896, 0.25], ["Te", "8f", 0, 0.3566, 0.0576]], "relaxed_in": "r²SCAN+rVV10", "before_relaxation": {"source": "a calculated one from the Alexandria database", "space_group": "Cmcm", "cell": {"a": 4.455, "b": 14.836, "c": 11.512}, "sites": [["Ag", "4c", 0, 0.4727, 0.25], ["Sr", "4c", 0, 0.7608, 0.25], ["Gd", "4a", 0, 0, 0], ["Te", "4c", 0, 0.0901, 0.25], ["Te", "8f", 0, 0.3569, 0.0575]]}}, "notes_on_the_results": {"notes": ["The lowest orders that were compared lie within 1 meV per magnetic atom of each other, so in this method the crystal would order only below about 10 K, if at all, unless other pairs of spins couple more strongly.", "Through its 4 Te, Ag shares edges with 3 Sr and 4 Gd, and corners with 2 Ag (Ag–Te–Ag 104°) and 4 Sr. Through its 8 Te, Sr shares faces with 2 Sr, edges with 3 Ag, 4 Sr and 6 Gd, and corners with 4 Ag and 4 Gd. Through its 6 Te, Gd shares edges with 4 Ag, 6 Sr and 2 Gd, and corners with 4 Sr and 2 Gd (Gd–Te–Gd 130°).", "The formation energy is relative to fcc Ag, fcc Sr (ferromagnetic in r²SCAN+rVV10, unlike the real metal; the moments lower that metal by about 8 meV per Sr atom), ferromagnetic hcp Gd and trigonal Te.", "Another structure of this formula, one from OQMD in space group P2_1/m, lies 2 meV per atom below the crystal, which counts as a tie, and its volume is about 3% larger.", "The magnetic order is undecided, since the lowest states are too close to rank with confidence.", "The gap depends on the order: in r²SCAN+rVV10 and on the same k-points, another state, with a net moment of 7.0 μB per formula unit, has a gap that is 0.29 eV narrower.", "Its band edges weren't searched for again with spin–orbit coupling, so its gap with that may be too wide."], "on_the_method": {"known_error": "On compounds with a large volume per atom in our tests, it missed measured formation enthalpies by 0.06 eV per atom and volumes by 1.7% on average. Its competing phases and elements may have used any of our builds. Put on one zero, their energies agreed within 0.13 meV per atom in nine of ten, but about one magnetic run in fifty ended in another state."}}, "run_times": {"relaxation_and_ground_state": ["The learned potential PET-OMat, first guess at the structure, which DFT may not use (12 atoms): 12 s on 4 vCPUs (AMD EPYC).", "r²SCAN+rVV10 single point, 3 runs (12 atoms, spin-polarised): from 22 s to 44 s (both of those: 48 k-points, light settings) on 4 vCPUs (Intel Xeon), summing to 1.8 min.", "r²SCAN+rVV10 single point, 12 runs (spin-polarised): from 6 s (12 atoms, 48 k-points, light settings) to 56 s (24 atoms, 72 k-points) on 16 vCPUs, summing to 4.7 min.", "r²SCAN+rVV10 relaxation (12 atoms, 81 k-points, spin-polarised, 5 steps): 30 s on 16 vCPUs (Intel Xeon).", "r²SCAN+rVV10 single point with band energies, 4 runs (24 atoms, spin-polarised): from 62 s (8 k-points, bands at 13 k-points) to 2.9 min (72 k-points, bands at 30 k-points) on 16 vCPUs, summing to 7.4 min.", "r²SCAN+rVV10+SOC single point with band energies (24 atoms, 8 k-points, bands at 13 k-points): 83 s on 16 vCPUs (Intel Xeon).", "Together these used 3.9 vCPU-hours."]}}